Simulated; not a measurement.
{"formula": "LiMgGa2Br5", "space_group": "Cmc2_1", "property": "effective masses", "method": {"name": "r²SCAN+rVV10 without spin–orbit coupling or phonons, as the bare bands' conductivity masses, averaged over each edge's carriers at 300 K", "program": "The DFT code and BoltzTraP2 26.3.1", "known_error": "In our tests against HSE06 with spin–orbit coupling, r²SCAN's mean masses were 8% off for the electrons of 12 semiconductors and 13% off for the holes of nine, which were mostly too light."}, "notes": ["The layers lie in the ac plane.", "A carrier's mass is the harmonic mean over directions.", "The distance to the next band is the least at one k-point, among the states within 0.1 eV of the edge.", "Coordinates of k are in the reciprocal axes of the conventional cell.", "The remaining notes are on the crystal's structure and ground state.", "The gap of a halide in r²SCAN+rVV10 is typically 25 to 35% too narrow, by our tests."], "structure": {"cell": {"a": 3.976, "b": 18.025, "c": 13.405}, "sites": [["Li", "4a", 0, 0.0601, 0], ["Mg", "4a", 0, 0.2888, 0.4188], ["Ga", "4a", 0, 0.382, 0.1378], ["Ga", "4a", 0, 0.39, 0.7786], ["Br", "4a", 0, 0.0044, 0.6605], ["Br", "4a", 0, 0.1404, 0.4364], ["Br", "4a", 0, 0.1969, 0.0532], ["Br", "4a", 0, 0.2222, 0.7827], ["Br", "4a", 0, 0.4375, 0.3912]], "relaxed_in": "r²SCAN+rVV10", "starting_structure": "a calculated one from the Alexandria database"}, "values": {"electron_mass_mₑ": 0.71, "electron_masses_by_direction_mₑ": {"along a": 0.48, "along c": 0.52, "along b": 5.0}, "electron_mass_within_layers_mₑ": 0.5, "electron_density_of_states_mass_mₑ": 1.3, "effective_density_of_conduction_states_at_300_K_per_cm3": 3.7e+19, "conduction_bottom_at": "near k = (0.48, 0.09, 0)", "distance_to_the_next_conduction_band_eV": 0.55, "hole_mass_mₑ": 0.98, "hole_masses_by_direction_mₑ": {"along a": 0.65, "along c": 0.95, "along b": 2.1}, "hole_mass_within_layers_mₑ": 0.77, "hole_density_of_states_mass_mₑ": 1.0, "effective_density_of_valence_states_at_300_K_per_cm3": 2.5e+19, "valence_top_at": "Γ", "distance_to_the_next_valence_band_eV": 0.23}, "ground_state": {"method": "r²SCAN+rVV10", "program": "dft", "energy_above_hull_meV_per_atom": 101, "magnetic_order": "none"}, "run_times": {"this_property": ["r²SCAN+rVV10 single point with band energies, 6 runs (18 atoms, 20 k-points): from 13 s (bands at 32 k-points) to 71 s (bands at 320 k-points) on 16 vCPUs (Intel Xeon), summing to 4.8 min.", "r²SCAN+rVV10 single point with band energies (18 atoms, 20 k-points, bands at 1 k-point): 20 s on 4 vCPUs (Intel Xeon).", "BoltzTraP2, band interpolation and Boltzmann transport (18 atoms, 4 bands, 663 irreducible k-points): 18 s on 4 vCPUs (AMD EPYC).", "Together these used 79 vCPU-minutes."]}}